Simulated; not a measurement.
{"material": "amorphous Be₀.₅Si₀.₅O₁.₀₉N₀.₂₇ on Ge", "family": "amorphous insulators on silicon, germanium and other cubic channels", "design": {"channel": "Ge", "host": "Si", "guest": "Be", "share": 0.5, "nitrogen": 0.2}, "what": "one cell of amorphous Be₀.₅Si₀.₅O₁.₀₉N₀.₂₇", "formula": "Be28N16O60Si28", "method": "Quenched from the melt with the learned potential PET-MAD, which also gave the vibrations, and relaxed with its cell in r²SCAN (our DFT code). The gap with vibrations is from one snapshot, so its difference from the gap at rest is noisy. A gap is at Γ. It passes over one filled level for every 20 anions, and up to as many empty ones that are spread over fewer than ten atoms. The optical permittivity is from r²SCAN in VASP.", "check_against_measurements": {"summary": "This method failed its check, against internal photoemission from one group on 12 channels and photoemission from seven groups on silicon. Between channels, a change in the insulator's conduction edge over the channel's valence edge was 0.68 eV off (root mean square), where 0.5 was allowed and predicting no change gives 0.70. A change of insulator was 0.69 eV off for electrons, against 0.64, and 0.87 for holes, against 0.92. Without silica, both were about twice as far off as predicting no change. Against internal photoemission, the conduction edges of insulators other than silica lay 0.5 eV too low on silicon, on average, and 0.5 eV too high on germanium. Barriers for holes were 0.7 eV too high on average, and Al₂O₃'s and HfO₂'s on silicon 0.9 to 2.3 eV too high. Nine of the alloy channels weren't compared, SiGe among them. The channel's gap, which the barrier for electrons subtracts, is unchecked, as are the density, the permittivity and the bonds.", "properties": {}}, "caveats": ["By our own rule, a cell is partly crystallised if its cations' strongest Bragg peak is over half a perfect crystal's. Glassy ones have 0.15 to 0.4 of it, and some lie between.", "The hybrid's gaps of these glasses can miss those of real films by about 2 eV either way. Silica's is 9.9 eV against a measured 8.9 (Afanas'ev and Stesmans, 2000)."], "quench_ps": 13.8, "partly_crystallised": false, "density_g_cm3": 2.18, "optical_permittivity_zz": 2.454, "gap_ev": {"r2scan": 4.745, "hse06": 5.754, "dielectric_dependent_pbe0": 7.94, "dielectric_dependent_pbe0_with_vibrations": 7.467}, "cations": {"Be": {"anions_around": 3.25, "median_bond_angstrom": 1.603}, "Si": {"anions_around": 3.964, "median_bond_angstrom": 1.639}}, "largest_force_left_ev_angstrom": 0.031, "structure_from_learned_potential": {"lattice_angstrom": [[11.886, 0.0, 0.0], [0.0, 11.886, 0.0], [0.0, 0.0, 11.886]], "sites_fractional": [["O", 0.484, 0.5487, 0.0259], ["O", 0.2919, 0.0274, 0.0836], ["O", 0.1279, 0.748, 0.5143], ["Be", 0.9592, 0.6508, 0.937], ["Be", 0.8746, 0.9801, 0.7067], ["Si", 0.8065, 0.712, 0.3439], ["O", 0.6107, 0.9047, 0.8687], ["N", 0.4823, 0.7019, 0.2099], ["Be", 0.3868, 0.6162, 0.4967], ["O", 0.2617, 0.7021, 0.1634], ["Be", 0.5642, 0.2271, 0.7647], ["Si", 0.3573, 0.6512, 0.246], ["O", 0.3463, 0.5147, 0.2305], ["Be", 0.3717, 0.5185, 0.9349], ["Si", 0.0428, 0.5408, 0.1048], ["O", 0.5032, 0.651, 0.53], ["Si", 0.2301, 0.2108, 0.7908], ["Si", 0.1856, 0.4883, 0.5824], ["O", 0.0465, 0.6697, 0.1535], ["Be", 0.2836, 0.2985, 0.0139], ["Be", 0.8318, 0.807, 0.9158], ["Be", 0.8188, 0.646, 0.5604], ["O", 0.5696, 0.3392, 0.7039], ["Si", 0.1517, 0.0035, 0.0909], ["O", 0.1058, 0.0234, 0.515], ["O", 0.9203, 0.4859, 0.1158], ["Be", 0.3512, 0.882, 0.8364], ["O", 0.8085, 0.8284, 0.2728], ["O", 0.7974, 0.5186, 0.5552], ["O", 0.6779, 0.7011, 0.3941], ["O", 0.555, 0.8582, 0.4908], ["O", 0.1512, 0.809, 0.3136], ["O", 0.2711, 0.2038, 0.9251], ["O", 0.8993, 0.104, 0.5544], ["N", 0.6917, 0.5466, 0.096], ["Si", 0.841, 0.2133, 0.5029], ["O", 0.5191, 0.2686, 0.8864], ["Si", 0.609, 0.7282, 0.5082], ["Si", 0.0685, 0.0481, 0.8378], ["Si", 0.7998, 0.506, 0.1812], ["O", 0.2598, 0.6204, 0.8847], ["O", 0.8269, 0.6155, 0.2544], ["Be", 0.2642, 0.2483, 0.2823], ["Si", 0.8495, 0.0414, 0.9324], ["N", 0.1311, 0.5249, 0.7173], ["O", 0.9552, 0.4144, 0.6693], ["O", 0.7177, 0.9871, 0.3982], ["N", 0.9273, 0.3323, 0.4519], ["O", 0.9357, 0.9557, 0.3973], ["Be", 0.0868, 0.3616, 0.6879], ["O", 0.3839, 0.1912, 0.3034], ["Si", 0.978, 0.9922, 0.5207], ["O", 0.0357, 0.6975, 0.8371], ["N", 0.9342, 0.039, 0.8138], ["Be", 0.7557, 0.8223, 0.6932], ["Si", 0.5336, 0.8332, 0.9553], ["O", 0.2768, 0.8138, 0.7473], ["O", 0.9528, 0.6571, 0.6424], ["Si", 0.2732, 0.4343, 0.1454], ["O", 0.0693, 0.5448, 0.5128], ["O", 0.8396, 0.7854, 0.785], ["Be", 0.0067, 0.5343, 0.6622], ["O", 0.783, 0.2895, 0.5998], ["N", 0.1381, 0.0219, 0.9503], ["Be", 0.4224, 0.0316, 0.084], ["N", 0.0786, 0.0857, 0.1777], ["O", 0.1413, 0.4705, 0.1616], ["O", 0.489, 0.9148, 0.071], ["Be", 0.327, 0.7181, 0.831], ["Be", 0.5447, 0.6376, 0.1021], ["O", 0.1535, 0.1007, 0.7473], ["O", 0.0547, 0.5524, 0.9628], ["Be", 0.4057, 0.2174, 0.1787], ["Si", 0.5975, 0.4642, 0.0245], ["O", 0.6317, 0.4569, 0.8919], ["Si", 0.1424, 0.7631, 0.1848], ["N", 0.9468, 0.241, 0.2313], ["Si", 0.2258, 0.7881, 0.4263], ["O", 0.7739, 0.2069, 0.3841], ["Si", 0.5304, 0.397, 0.8185], ["O", 0.5699, 0.9068, 0.2656], ["Be", 0.5308, 0.2445, 0.0142], ["Be", 0.0727, 0.3296, 0.4453], ["Be", 0.272, 0.0679, 0.9502], ["N", 0.1554, 0.3486, 0.5616], ["O", 0.4729, 0.1498, 0.0874], ["O", 0.7111, 0.7334, 0.6045], ["O", 0.7805, 0.4, 0.2647], ["Si", 0.8271, 0.9553, 0.3176], ["O", 0.3601, 0.0124, 0.8565], ["N", 0.6177, 0.7568, 0.0504], ["O", 0.7404, 0.9553, 0.7042], ["Be", 0.9515, 0.7403, 0.7441], ["Si", 0.8571, 0.3006, 0.3183], ["O", 0.9427, 0.9077, 0.6219], ["Be", 0.2145, 0.2378, 0.4828], ["Si", 0.6548, 0.0141, 0.7984], ["O", 0.9004, 0.1268, 0.0254], ["N", 0.1531, 0.2584, 0.3598], ["O", 0.8332, 0.9156, 0.9766], ["Si", 0.1345, 0.5922, 0.8421], ["O", 0.3204, 0.6858, 0.3827], ["Si", 0.5441, 0.8202, 0.1645], ["N", 0.4212, 0.7846, 0.8947], ["O", 0.4869, 0.034, 0.4341], ["N", 0.5553, 0.0947, 0.7425], ["O", 0.1255, 0.8694, 0.1069], ["O", 0.3996, 0.9676, 0.6497], ["O", 0.4183, 0.4691, 0.8258], ["N", 0.8956, 0.7019, 0.4507], ["O", 0.2946, 0.1313, 0.4926], ["Be", 0.4289, 0.94, 0.5194], ["Be", 0.0756, 0.1995, 0.264], ["Be", 0.3946, 0.1266, 0.4102], ["O", 0.2932, 0.4353, 0.007], ["Si", 0.5883, 0.9521, 0.3913], ["N", 0.2965, 0.8892, 0.4967], ["O", 0.5713, 0.3453, 0.082], ["O", 0.8435, 0.0349, 0.2113], ["O", 0.8455, 0.69, 0.9785], ["O", 0.3013, 0.5422, 0.5483], ["N", 0.2912, 0.2939, 0.153], ["O", 0.3461, 0.1859, 0.7205], ["O", 0.7299, 0.0906, 0.8837], ["Be", 0.2286, 0.0188, 0.4981], ["Be", 0.3032, 0.8743, 0.6384], ["O", 0.1436, 0.3107, 0.7889], ["Si", 0.4179, 0.0697, 0.7411], ["Be", 0.7301, 0.669, 0.0383], ["Si", 0.8585, 0.4022, 0.5708], ["Si", 0.9393, 0.1197, 0.1574], ["Si", 0.0149, 0.6732, 0.5124]]}, "structure_after_r2scan": {"lattice_angstrom": [[11.687, 0.345, 0.116], [0.345, 12.196, -0.347], [0.116, -0.347, 11.9]], "sites_fractional": [["O", 0.4922, 0.5411, 0.0193], ["O", 0.2929, 0.0327, 0.0822], ["O", 0.1288, 0.7477, 0.5077], ["Be", 0.9666, 0.6481, 0.9386], ["Be", 0.8696, 0.9769, 0.7193], ["Si", 0.8105, 0.7144, 0.3414], ["O", 0.6091, 0.8921, 0.869], ["N", 0.488, 0.7003, 0.2051], ["Be", 0.3895, 0.6185, 0.4893], ["O", 0.2671, 0.6934, 0.1587], ["Be", 0.5447, 0.209, 0.7692], ["Si", 0.3654, 0.6493, 0.2416], ["O", 0.3634, 0.5155, 0.2267], ["Be", 0.3807, 0.5137, 0.9324], ["Si", 0.053, 0.5462, 0.1001], ["O", 0.5009, 0.6627, 0.5277], ["Si", 0.2163, 0.2125, 0.7978], ["Si", 0.1992, 0.4855, 0.5725], ["O", 0.0491, 0.6777, 0.1413], ["Be", 0.2913, 0.2986, 0.0123], ["Be", 0.8269, 0.803, 0.923], ["Be", 0.8175, 0.6523, 0.5565], ["O", 0.5636, 0.3071, 0.7012], ["Si", 0.1542, 0.9998, 0.0929], ["O", 0.098, 0.045, 0.5217], ["O", 0.9349, 0.487, 0.1133], ["Be", 0.347, 0.8759, 0.8331], ["O", 0.8162, 0.8294, 0.2807], ["O", 0.7935, 0.5325, 0.564], ["O", 0.6806, 0.7041, 0.3936], ["O", 0.5517, 0.8614, 0.4889], ["O", 0.148, 0.8094, 0.3086], ["O", 0.2579, 0.2027, 0.9302], ["O", 0.883, 0.1209, 0.5472], ["N", 0.7004, 0.5374, 0.0845], ["Si", 0.8319, 0.2355, 0.5083], ["O", 0.5057, 0.2675, 0.8889], ["Si", 0.6071, 0.7343, 0.5083], ["Si", 0.0547, 0.0529, 0.8523], ["Si", 0.8076, 0.5092, 0.1756], ["O", 0.2675, 0.6216, 0.8824], ["O", 0.8242, 0.627, 0.2374], ["Be", 0.2645, 0.2522, 0.2756], ["Si", 0.8359, 0.0323, 0.9503], ["N", 0.1443, 0.5262, 0.7098], ["O", 0.9615, 0.4349, 0.6711], ["O", 0.7127, 0.9904, 0.405], ["N", 0.9245, 0.3426, 0.4572], ["O", 0.9389, 0.9561, 0.404], ["Be", 0.0988, 0.3779, 0.6876], ["O", 0.3826, 0.1834, 0.295], ["Si", 0.9711, 0.0097, 0.5255], ["O", 0.0395, 0.6933, 0.8409], ["N", 0.9204, 0.0337, 0.8305], ["Be", 0.7503, 0.8226, 0.7023], ["Si", 0.5319, 0.8248, 0.9534], ["O", 0.2799, 0.808, 0.7393], ["O", 0.9614, 0.6662, 0.6399], ["Si", 0.2873, 0.4375, 0.1441], ["O", 0.0792, 0.5463, 0.5095], ["O", 0.8383, 0.7858, 0.7901], ["Be", 0.0185, 0.5443, 0.6533], ["O", 0.785, 0.3159, 0.614], ["N", 0.1335, 0.0203, 0.9553], ["Be", 0.4263, 0.032, 0.0813], ["N", 0.0751, 0.0791, 0.1858], ["O", 0.1537, 0.4842, 0.1632], ["O", 0.4892, 0.9096, 0.0735], ["Be", 0.3292, 0.7155, 0.8261], ["Be", 0.5503, 0.6315, 0.0928], ["O", 0.1273, 0.1155, 0.7638], ["O", 0.066, 0.5497, 0.9579], ["Be", 0.4113, 0.2141, 0.1754], ["Si", 0.6084, 0.4515, 0.0176], ["O", 0.6407, 0.4309, 0.8834], ["Si", 0.1471, 0.764, 0.1774], ["N", 0.938, 0.2364, 0.2416], ["Si", 0.2225, 0.7908, 0.4203], ["O", 0.7578, 0.2396, 0.3938], ["Si", 0.533, 0.3814, 0.8134], ["O", 0.5791, 0.8962, 0.2641], ["Be", 0.5377, 0.2399, 0.0117], ["Be", 0.0725, 0.3363, 0.445], ["Be", 0.2644, 0.0698, 0.9523], ["N", 0.1631, 0.3522, 0.5564], ["O", 0.4799, 0.1457, 0.0789], ["O", 0.708, 0.742, 0.6053], ["O", 0.7887, 0.4184, 0.2674], ["Si", 0.829, 0.9547, 0.3267], ["O", 0.3486, 0.0041, 0.8549], ["N", 0.6179, 0.7462, 0.0425], ["O", 0.7376, 0.9523, 0.7145], ["Be", 0.9531, 0.7343, 0.7522], ["Si", 0.8509, 0.3142, 0.326], ["O", 0.9432, 0.9283, 0.6223], ["Be", 0.2135, 0.2386, 0.4759], ["Si", 0.645, 0.0047, 0.8126], ["O", 0.886, 0.1182, 0.0423], ["N", 0.1523, 0.2624, 0.3543], ["O", 0.829, 0.9098, 0.9895], ["Si", 0.1444, 0.5895, 0.8385], ["O", 0.3226, 0.6864, 0.3781], ["Si", 0.5453, 0.8137, 0.1612], ["N", 0.4191, 0.7823, 0.8916], ["O", 0.4765, 0.0271, 0.4282], ["N", 0.543, 0.0799, 0.7546], ["O", 0.1421, 0.8674, 0.1025], ["O", 0.3921, 0.9613, 0.6455], ["O", 0.4263, 0.4674, 0.8178], ["N", 0.898, 0.6933, 0.4468], ["O", 0.2885, 0.1291, 0.4845], ["Be", 0.4202, 0.9386, 0.5128], ["Be", 0.0716, 0.1971, 0.2678], ["Be", 0.3884, 0.1214, 0.4001], ["O", 0.3059, 0.4319, 0.0047], ["Si", 0.5874, 0.9474, 0.3908], ["N", 0.2878, 0.8915, 0.4917], ["O", 0.585, 0.3395, 0.0763], ["O", 0.8404, 0.0334, 0.2258], ["O", 0.8472, 0.6862, 0.9753], ["O", 0.313, 0.5362, 0.5321], ["N", 0.3015, 0.3006, 0.1519], ["O", 0.3318, 0.1723, 0.7237], ["O", 0.7089, 0.078, 0.9085], ["Be", 0.2214, 0.0246, 0.4976], ["Be", 0.2987, 0.8704, 0.6332], ["O", 0.1468, 0.3246, 0.7894], ["Si", 0.4059, 0.0579, 0.7434], ["Be", 0.7338, 0.6575, 0.032], ["Si", 0.8601, 0.419, 0.5802], ["Si", 0.9319, 0.1139, 0.1711], ["Si", 0.0202, 0.6732, 0.5088]]}, "run_times": ["r²SCAN and HSE06 on the channel's crystal in our DFT code (8 atoms): 44 s on 16 vCPUs (Intel Xeon).", "melt, quench and vibrations of the glass with PET-MAD, 6 runs (132 atoms): 3,693 to 4,147 s each on 4 vCPUs (AMD EPYC).", "r²SCAN relaxation of the glass in our DFT code, 6 runs (132 atoms): 195 to 330 s each on 16 vCPUs (AMD EPYC, Intel Xeon).", "levels of the glass in our DFT code, once with HSE06 and twice with dielectric-dependent PBE0, 6 runs (132 atoms): 140 to 276 s each on 16 vCPUs (AMD EPYC, Intel Xeon).", "melt and quench of the insulator on the channel with PET-MAD, 10 runs (268 atoms): 1,279 to 1,551 s each on 16 vCPUs (AMD EPYC).", "r²SCAN relaxation of the stack in our DFT code, 10 runs (268 atoms): 266 to 785 s each on 16 vCPUs (AMD EPYC, Intel Xeon)."]}